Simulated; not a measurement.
{"formula": "Sc2HfZr5", "space_group": "I4mm", "property": "magnetic ground state among collinear orders", "method": {"name": "r²SCAN", "program": "dft", "known_error": "On metals with no moment on V to Ni or in an f shell in our tests, it told rightly whether a magnet has a net moment or is an antiferromagnet in 4 of 7, gave moments to 7 of 18 that have no magnetic order, and made weak magnets' moments several times too large. Its competing phases and elements may have used any of our builds. Put on one zero, their energies agreed within 0.13 meV per atom in nine of ten, but about one magnetic run in fifty ended in another state."}, "notes": ["The moments are spins alone, and a site's is that within a sphere whose radius is about 0.4 of its atom's shortest bond.", "A label such as Zr1 counts that element's sites, in the structure's order.", "The values with spin–orbit coupling rest on a further run, with no atom moved and the spins started along c. All the others leave it out."], "caution": "Some of these results are doubtful; see the notes after them.", "structure": {"cell": {"a": 6.846, "c": 8.023}, "sites": [["Sc", "4b", 0, 0.5, 0], ["Hf", "2a", 0, 0, 0.0444], ["Zr", "2a", 0, 0, 0.4494], ["Zr", "8c", 0.2169, 0.2169, 0.7498]], "relaxed_in": "r²SCAN", "starting_structure": "a calculated one from the Alexandria database"}, "values": {"magnetic_order": "antiferromagnetic", "kind_of_order_is_decided_in_this_method": false, "net_moment_μB_per_formula_unit": 0.0, "site_moments_μB": {"Hf": [0.05, -0.05], "Zr1": [0.07, -0.07], "Zr2": [0.25, -0.25, 0.2, -0.2]}, "with_spin_orbit": {"sizes_of_spin_moments_μB": {"Zr": {"from": 0.07, "to": 0.24}}}, "without_it_on_the_same_k_points": {"sizes_of_spin_moments_μB": {"Zr": {"from": 0.07, "to": 0.24}}}, "list_of_orders": [{"order": "parallel spins", "energy_meV_per_magnetic_atom": 0}, {"order": "the ground state's order (spins opposed in all of the Zr2–Zr2 pairs at 3.92 Å)", "energy_meV_per_magnetic_atom": 2.0}, {"order": "spins opposed in all of the Hf–Zr2 pairs at 3.15 Å and none of the Zr2–Zr2 pairs at 3.92 Å (0.2 μB on Hf)", "energy_meV_per_magnetic_atom": 4.1}]}, "ground_state": {"method": "r²SCAN", "program": "dft", "energy_above_hull_meV_per_atom": 101}, "notes_on_the_results": {"notes": ["By their coarse meshes of k-points, the list's energies can be several meV off.", "The magnetic order is undecided, since the lowest states are too close to rank with confidence. One of them has a net moment of 2.2 μB per formula unit, and the values are for another. Spins are parallel out to 2.97 Å, and opposed in all of the Zr2–Zr2 pairs at 3.88 Å and in half at 4.06 Å. DFT often gives a metal weak moments that the real one lacks, so this one's may not be real.", "This is the lowest state found from nine collinear starts. The list's distances and energies, per magnetic atom, are from rougher runs with fewer k-points, on the structure relaxed from parallel spins. With the two compared states relaxed and with the full k-points, this state lies 2.2 meV per magnetic atom below parallel spins. The list leaves out the state without moments, which lies at +10.4. The atoms that count as magnetic here are 4/5 of the Zr."]}}